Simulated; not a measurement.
{"formula": "Ra3SrTe4", "space_group": "Cmmm", "property": "electric field gradients and quadrupole couplings", "method": {"name": "r²SCAN+rVV10", "program": "dft", "known_error": "In our tests on 74 crystals, 83 quadrupole couplings of various elements lay typically 10% from the measured ones, and within 25% four times in five, though small ones can be far off."}, "notes": ["The gradients are for atoms at rest. Vzz is the tensor's principal value of largest size. A coupling is the size of eQVzz/h, for the isotope's tabulated quadrupole moment Q (Stone, IAEA, INDC(NDS)-0833, 2021). A site's number counts its element's sites in the structure's order.", "Spin–orbit coupling is left out, which can move the gradients at and beside Te. In our tests it moved some heavy elements' by next to nothing, and Bi's in Bi₂Se₃ by over half.", "We haven't compared a gradient at Ra1 and Ra2 with measurement, so the known error doesn't cover it.", "The remaining notes are on the crystal's structure and ground state.", "Nearly all the compounds of Ra from which the hull is built are copies of like elements' compounds, so a missing competing phase is likelier than usual.", "The gap in r²SCAN+rVV10 is typically 20 to 30% too narrow, by our tests.", "With spin–orbit coupling a gap in r²SCAN+rVV10 is usually too narrow, so it needn't be nearer the real one than the gap without."], "caution": "Some of these results are doubtful; see the notes after them.", "structure": {"cell": {"a": 10.027, "b": 14.169, "c": 5.008}, "sites": [["Ra", "2a", 0, 0, 0], ["Ra", "4f", 0.25, 0.25, 0.5], ["Sr", "2b", 0.5, 0, 0], ["Te", "4h", 0.2631, 0, 0.5], ["Te", "4i", 0, 0.257, 0]], "relaxed_in": "r²SCAN+rVV10", "starting_structure": "a guess, made by putting other elements into another crystal's structure, with its cell estimated from like compounds, by learned potentials and a fit to DFT's volumes"}, "values": {"sites": {"Ra1": {"Vzz_1e21_V_per_m2": -2.09, "asymmetry": 0.85}, "Ra2": {"Vzz_1e21_V_per_m2": 3.31, "asymmetry": 0.98}, "Sr": {"Vzz_1e21_V_per_m2": 0.47, "asymmetry": 0.24, "Vzz_axis": "along a", "isotope": "87Sr", "quadrupole_coupling_size_MHz": 3.46, "highest_NQR_line_MHz": 0.574}, "Te1": {"Vzz_1e21_V_per_m2": -5.65, "asymmetry": 0.07}, "Te2": {"Vzz_1e21_V_per_m2": 5.59, "asymmetry": 0.02}}}, "ground_state": {"method": "r²SCAN+rVV10", "program": "dft", "energy_above_hull_meV_per_atom": 22, "magnetic_order": "none"}, "notes_on_the_results": {"notes": ["Where the asymmetry is near 1, Vzz's sign and axis say little."]}, "run_times": {"this_property": ["r²SCAN+rVV10 single point with electric field gradients (8 atoms, 120 k-points): 43 s on 4 vCPUs (Intel Xeon)."]}}